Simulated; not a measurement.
{"series": "Core levels after adsorption of HfCl4 on amorphous HfO₂", "what_changes": "how the surface is ended", "about": "These values are gathered from the members' own records, and the series may have further members that aren't given here. A pair of members is compared in the methods that have both. The methods disagree on it if two put it in opposite orders, each by more than any stated margin, and it's otherwise too close to tell if one is within that margin. Signs are counted likewise. A percentage is null where the mean size is within the margin. Agreement between methods doesn't show that they're right.", "quantities": [{"quantity": "Hf 4f7/2 binding energy from the clean face's vacuum level, in eV", "methods_and_checks": ["Plane-wave PAW DFT in VASP 6.6.1, as the difference of total energies with and without a core hole, corrected on a surface for the hole's periodic images. Each functional takes the same structure, which r²SCAN+rVV10 in our DFT code relaxed, mostly from a learned potential's proposal. Each element's binding energies are tied to one measured line, so the functionals' agreement on their size shows little, and it's their changes between members that test them. The runs have a frozen core, and on our test molecules r²SCAN's 2p shifts of Al, Si, P and S were on average 6 to 7% larger than all-electron PySCF's, by up to 0.6 eV, and some metals' were off by as large a share or more. A small shift whose initial- and final-state parts nearly cancel can be off by a larger one. A member with unlike atoms of an element gives the sort that its note names. Unless the quantity names an element, that atom can be of another element from one member to the next, as the one that binds comes first. Outside metals each face has its own zero, its vacuum level, so a change of binding energy between faces includes that of their potentials, and spectra wouldn't show it as it stands. Members can differ in their site and coverage, and their own records have the known errors."], "members": [{"member": "amorphous HfO₂ with 6.7 F per nm²", "note": "4f7/2 of Hf in HfCl4, bonded to 4 Cl, and to 2 F of the surface; its sort is unchecked against measurements", "r²SCAN": 23.67, "HSE06": 23.73, "PBEsol": 23.17}, {"member": "amorphous HfO₂ with 6.7 OH per nm²", "note": "4f7/2 of Hf in HfCl4, bonded to 4 Cl, and to 2 O of the surface; its sort is unchecked against measurements", "r²SCAN": 21.77, "HSE06": 21.8, "PBEsol": 21.31}], "agreement": {"margin": 0.1, "all methods": {"on_each_member's_sign": {"agree": 2, "disagree": 0}, "on_each_pair's_order": {"agree": 1, "disagree": 0}}, "HSE06 against r²SCAN": {"on_each_member's_sign": {"agree": 2, "disagree": 0}, "on_each_pair's_order": {"agree": 1, "disagree": 0}, "mean_difference": 0.045, "mean_absolute_difference_as_percent_of_the_mean_size": 0.2, "mean_absolute_difference_in_changes_between_members_as_percent_of_their_mean_size": 1.6}, "PBEsol against r²SCAN": {"on_each_member's_sign": {"agree": 2, "disagree": 0}, "on_each_pair's_order": {"agree": 1, "disagree": 0}, "mean_difference": -0.48, "mean_absolute_difference_as_percent_of_the_mean_size": 2.1, "mean_absolute_difference_in_changes_between_members_as_percent_of_their_mean_size": 2.1}}}, {"quantity": "shift from free HfCl4's Hf bonded to 4 Cl, in eV", "methods_and_checks": ["Plane-wave PAW DFT in VASP 6.6.1, as the difference of total energies with and without a core hole, corrected on a surface for the hole's periodic images. Each functional takes the same structure, which r²SCAN+rVV10 in our DFT code relaxed, mostly from a learned potential's proposal. Each element's binding energies are tied to one measured line, so the functionals' agreement on their size shows little, and it's their changes between members that test them. The runs have a frozen core, and on our test molecules r²SCAN's 2p shifts of Al, Si, P and S were on average 6 to 7% larger than all-electron PySCF's, by up to 0.6 eV, and some metals' were off by as large a share or more. A small shift whose initial- and final-state parts nearly cancel can be off by a larger one. A member with unlike atoms of an element gives the sort that its note names. Unless the quantity names an element, that atom can be of another element from one member to the next, as the one that binds comes first. Outside metals each face has its own zero, its vacuum level, so a change of binding energy between faces includes that of their potentials, and spectra wouldn't show it as it stands. Members can differ in their site and coverage, and their own records have the known errors."], "members": [{"member": "amorphous HfO₂ with 6.7 F per nm²", "note": "4f7/2 of Hf in HfCl4, bonded to 4 Cl, and to 2 F of the surface; counted from free HfCl4's Hf bonded to 4 Cl; its sort is unchecked against measurements", "r²SCAN": -0.6, "HSE06": -0.54, "PBEsol": -0.72}, {"member": "amorphous HfO₂ with 6.7 OH per nm²", "note": "4f7/2 of Hf in HfCl4, bonded to 4 Cl, and to 2 O of the surface; counted from free HfCl4's Hf bonded to 4 Cl; its sort is unchecked against measurements", "r²SCAN": -2.5, "HSE06": -2.46, "PBEsol": -2.58}], "agreement": {"margin": 0.1, "all methods": {"on_each_member's_sign": {"agree": 2, "disagree": 0}, "on_each_pair's_order": {"agree": 1, "disagree": 0}}, "HSE06 against r²SCAN": {"on_each_member's_sign": {"agree": 2, "disagree": 0}, "on_each_pair's_order": {"agree": 1, "disagree": 0}, "mean_difference": 0.05, "mean_absolute_difference_as_percent_of_the_mean_size": 3.2, "mean_absolute_difference_in_changes_between_members_as_percent_of_their_mean_size": 1.1}, "PBEsol against r²SCAN": {"on_each_member's_sign": {"agree": 2, "disagree": 0}, "on_each_pair's_order": {"agree": 1, "disagree": 0}, "mean_difference": -0.1, "mean_absolute_difference_as_percent_of_the_mean_size": 6.5, "mean_absolute_difference_in_changes_between_members_as_percent_of_their_mean_size": 2.1}}}, {"quantity": "Cl 2p3/2 binding energy from the clean face's vacuum level, in eV", "methods_and_checks": ["Plane-wave PAW DFT in VASP 6.6.1, as the difference of total energies with and without a core hole, corrected on a surface for the hole's periodic images. Each functional takes the same structure, which r²SCAN+rVV10 in our DFT code relaxed, mostly from a learned potential's proposal. Each element's binding energies are tied to one measured line, so the functionals' agreement on their size shows little, and it's their changes between members that test them. The runs have a frozen core, and on our test molecules r²SCAN's 2p shifts of Al, Si, P and S were on average 6 to 7% larger than all-electron PySCF's, by up to 0.6 eV, and some metals' were off by as large a share or more. A small shift whose initial- and final-state parts nearly cancel can be off by a larger one. A member with unlike atoms of an element gives the sort that its note names. Unless the quantity names an element, that atom can be of another element from one member to the next, as the one that binds comes first. Outside metals each face has its own zero, its vacuum level, so a change of binding energy between faces includes that of their potentials, and spectra wouldn't show it as it stands. Members can differ in their site and coverage, and their own records have the known errors."], "members": [{"member": "amorphous HfO₂ with 6.7 F per nm²", "note": "2p3/2 of Cl in HfCl4, bonded to Hf, and to 2 Hf of the surface; its sort is unchecked against measurements", "r²SCAN": 205.06, "HSE06": 205.09, "PBEsol": 205.02}, {"member": "amorphous HfO₂ with 6.7 OH per nm²", "note": "2p3/2 of Cl in HfCl4, bonded to Hf, and to Hf of the surface; its sort is unchecked against measurements", "r²SCAN": 203.19, "HSE06": 203.23, "PBEsol": 203.18}], "agreement": {"margin": 0.1, "all methods": {"on_each_member's_sign": {"agree": 2, "disagree": 0}, "on_each_pair's_order": {"agree": 1, "disagree": 0}}, "HSE06 against r²SCAN": {"on_each_member's_sign": {"agree": 2, "disagree": 0}, "on_each_pair's_order": {"agree": 1, "disagree": 0}, "mean_difference": 0.035, "mean_absolute_difference_as_percent_of_the_mean_size": 0.0, "mean_absolute_difference_in_changes_between_members_as_percent_of_their_mean_size": 0.5}, "PBEsol against r²SCAN": {"on_each_member's_sign": {"agree": 2, "disagree": 0}, "on_each_pair's_order": {"agree": 1, "disagree": 0}, "mean_difference": -0.025, "mean_absolute_difference_as_percent_of_the_mean_size": 0.0, "mean_absolute_difference_in_changes_between_members_as_percent_of_their_mean_size": 1.6}}}, {"quantity": "shift from free HfCl4's Cl bonded to Hf, in eV", "methods_and_checks": ["Plane-wave PAW DFT in VASP 6.6.1, as the difference of total energies with and without a core hole, corrected on a surface for the hole's periodic images. Each functional takes the same structure, which r²SCAN+rVV10 in our DFT code relaxed, mostly from a learned potential's proposal. Each element's binding energies are tied to one measured line, so the functionals' agreement on their size shows little, and it's their changes between members that test them. The runs have a frozen core, and on our test molecules r²SCAN's 2p shifts of Al, Si, P and S were on average 6 to 7% larger than all-electron PySCF's, by up to 0.6 eV, and some metals' were off by as large a share or more. A small shift whose initial- and final-state parts nearly cancel can be off by a larger one. A member with unlike atoms of an element gives the sort that its note names. Unless the quantity names an element, that atom can be of another element from one member to the next, as the one that binds comes first. Outside metals each face has its own zero, its vacuum level, so a change of binding energy between faces includes that of their potentials, and spectra wouldn't show it as it stands. Members can differ in their site and coverage, and their own records have the known errors."], "members": [{"member": "amorphous HfO₂ with 6.7 F per nm²", "note": "2p3/2 of Cl in HfCl4, bonded to Hf, and to 2 Hf of the surface; counted from free HfCl4's Cl bonded to Hf; its sort is unchecked against measurements", "r²SCAN": -1.07, "HSE06": -1.06, "PBEsol": -1.12}, {"member": "amorphous HfO₂ with 6.7 OH per nm²", "note": "2p3/2 of Cl in HfCl4, bonded to Hf, and to Hf of the surface; counted from free HfCl4's Cl bonded to Hf; its sort is unchecked against measurements", "r²SCAN": -2.93, "HSE06": -2.92, "PBEsol": -2.96}], "agreement": {"margin": 0.1, "all methods": {"on_each_member's_sign": {"agree": 2, "disagree": 0}, "on_each_pair's_order": {"agree": 1, "disagree": 0}}, "HSE06 against r²SCAN": {"on_each_member's_sign": {"agree": 2, "disagree": 0}, "on_each_pair's_order": {"agree": 1, "disagree": 0}, "mean_difference": 0.01, "mean_absolute_difference_as_percent_of_the_mean_size": 0.5, "mean_absolute_difference_in_changes_between_members_as_percent_of_their_mean_size": 0.0}, "PBEsol against r²SCAN": {"on_each_member's_sign": {"agree": 2, "disagree": 0}, "on_each_pair's_order": {"agree": 1, "disagree": 0}, "mean_difference": -0.04, "mean_absolute_difference_as_percent_of_the_mean_size": 2.0, "mean_absolute_difference_in_changes_between_members_as_percent_of_their_mean_size": 1.1}}}, {"quantity": "shift from the substrate's own line, of a surface atom that the species has changed, in eV", "methods_and_checks": ["Plane-wave PAW DFT in VASP 6.6.1, as the difference of total energies with and without a core hole, corrected on a surface for the hole's periodic images. Each functional takes the same structure, which r²SCAN+rVV10 in our DFT code relaxed, mostly from a learned potential's proposal. Each element's binding energies are tied to one measured line, so the functionals' agreement on their size shows little, and it's their changes between members that test them. The runs have a frozen core, and on our test molecules r²SCAN's 2p shifts of Al, Si, P and S were on average 6 to 7% larger than all-electron PySCF's, by up to 0.6 eV, and some metals' were off by as large a share or more. A small shift whose initial- and final-state parts nearly cancel can be off by a larger one. A member with unlike atoms of an element gives the sort that its note names. Unless the quantity names an element, that atom can be of another element from one member to the next, as the one that binds comes first. Outside metals each face has its own zero, its vacuum level, so a change of binding energy between faces includes that of their potentials, and spectra wouldn't show it as it stands. Members can differ in their site and coverage, and their own records have the known errors."], "members": [{"member": "amorphous HfO₂ with 6.7 F per nm²", "note": "4f7/2 of surface Hf bonded to 5 O and F, and to Cl of the species; its sort is unchecked against measurements", "r²SCAN": 0.61, "HSE06": 0.63, "PBEsol": 0.55}, {"member": "amorphous HfO₂ with 6.7 OH per nm²", "note": "4f7/2 of surface Hf bonded to 6 O, and to Cl of the species; its sort is unchecked against measurements", "r²SCAN": 0.56, "HSE06": 0.59, "PBEsol": 0.5}], "agreement": {"margin": 0.1, "all methods": {"on_each_member's_sign": {"agree": 2, "disagree": 0}, "on_each_pair's_order": {"agree": 0, "disagree": 0, "too_close_to_tell": 1}}, "HSE06 against r²SCAN": {"on_each_member's_sign": {"agree": 2, "disagree": 0}, "on_each_pair's_order": {"agree": 0, "disagree": 0, "too_close_to_tell": 1}, "mean_difference": 0.025, "mean_absolute_difference_as_percent_of_the_mean_size": 4.3, "mean_absolute_difference_in_changes_between_members_as_percent_of_their_mean_size": null}, "PBEsol against r²SCAN": {"on_each_member's_sign": {"agree": 2, "disagree": 0}, "on_each_pair's_order": {"agree": 0, "disagree": 0, "too_close_to_tell": 1}, "mean_difference": -0.06, "mean_absolute_difference_as_percent_of_the_mean_size": 10.3, "mean_absolute_difference_in_changes_between_members_as_percent_of_their_mean_size": null}}}]}